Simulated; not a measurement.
{"film": "amorphous In₂O₃", "guest": "Ge", "charge": "+4", "method": "Plane-wave PAW DFT in our DFT code, at Γ, in fixed periodic cells with one added atom of the guest. Many starts were proposed by a learned potential, and r²SCAN found every structure here, with a cutoff of 330 eV, coarse grids and a held total spin. Energies are single points at those structures, with a free spin and the program's search for lower electronic states, in r²SCAN, r²SCAN+rVV10 and PBEsol at 570 eV, and in HSE06 and DD-PBE0 at 510 eV. (The cutoffs are smooth, and the program's warnings quote their upper ends, 10% higher.) Another method may prefer another site, spin or path than r²SCAN's. DD-PBE0 is PBE0 with 1/ε∞ of exact exchange, here 0.23. A full shell with a wide gap was tested for a magnetic state only in r²SCAN. There is no spin–orbit coupling, and no thermal or zero-point term. A cell's highest filled and lowest empty Kohn–Sham levels are given where they lie at the guest, shifted for its images, which can put them outside the gap.", "cells": "The film is modelled by 6 periodic cells, with no surface, which were chosen from 8 for a low energy and a wide gap. First the learned potential PET-MAD-S 1.6 quenched them from the melt at a median rate of about 60 K/ps, with springs to keep hot anions from pairing. r²SCAN, in an earlier build of our DFT code, then aged each by keeping whichever of over 100 local disturbances lowered it, and r²SCAN+rVV10 relaxed it to zero stress. This record uses 2 of them.", "check_against_measurements": "This film and charge haven't been checked. In the method's main check, which it missed, singly charged ions' barriers in SiO₂ and As₂Se₃ were about a quarter too low. Six looser comparisons were from 56% too low to 31% too high, and four disputed or doubtful measurements were missed by factors of 2 to 9.", "known_errors": "Cells' barriers scatter by a median 21% of their mean. A missed chain leaves a barrier too high, and a missed site too low. Searched twice as hard from another seed, 11 barriers under 2.8 eV moved by a mean of 7% (37% at worst). Higher ones are usually too high: 11 moved by a mean of 12% (39% at worst), mostly downwards. The RPA, at r²SCAN's structures, differed from 113 full shells' barriers by a mean of 4%, and VASP's r²SCAN from 14 barriers by 1%. In cells four times as large, 9 barriers at charge +1 moved by a mean of 1.4%, and 3 other saddles weren't found again. Real films have rarer and deeper traps, and other defects, than a few small cells do.", "film_alone": {"atoms_in_a_cell": {"In": 42, "O": 63}, "density_g_per_cm3": 7.13, "r²SCAN_permittivity_at_Γ_as_a_median_of_three_cells": {"static": 15.25, "optical": 4.4}, "gap_at_Γ_eV": {"r²SCAN": 1.14, "r²SCAN+rVV10": 1.1, "PBEsol": 0.56, "HSE06": 2.1, "DD-PBE0": 2.64}}, "definitions": "A cell's barrier is the highest top on the lowest chain of hops found that takes the guest from its lowest site to a site at least 10 Å away, and counts from the lowest site. The search, in r²SCAN, pulled the guest from the low sites in many directions, ran elastic bands between some of them, converged the saddles that mattered, and relaxed to both sides of each. The other methods were run only at the first site and r²SCAN's one or two highest tops, so they can miss their own highest. It's that atom's own barrier, with no field and no other defect. The charge is the whole cell's, and the barrier has no correction for its images. The film's strain energy is that of its atoms as they stand, with the guest taken away, over the untouched film. Its lasting change compares the last site with the first, each emptied and relaxed. Two of the film's atoms count as bonded up to 0.33 Å over their covalent radii's sum, unless both are Si, Ge, B or P and they share two or more N, O or C neighbours. A bond is listed as broken or made only if their distance also changes by over 0.5 Å, and a metal's contacts with metals, Si or Ge aren't listed.", "this_charge's_mean_energy_over_the_stablest_at_mid-gap_eV": {"r²SCAN": 0.0, "HSE06": 0.0}, "mean_barrier_eV": {"r²SCAN": 3.15, "r²SCAN+rVV10": 3.12, "PBEsol": 2.85, "HSE06": 3.27, "DD-PBE0": 3.24}, "methods_spread_percent_of_r²SCAN's": 13, "methods_agree_on_the_cells'_order": true, "rates": {"about": "log₁₀ of the rate a second of such a move, from each method's mean barrier, with an assumed prefactor of 10¹³ a second, no field, and the film and the charge unchanged. An error of 0.2 eV is 1.5 powers of ten at 400 °C.", "100 °C": {"r²SCAN": -29.5, "r²SCAN+rVV10": -29.1, "PBEsol": -25.5, "HSE06": -31.2, "DD-PBE0": -30.8, "r²SCAN's_slowest_and_fastest_cells": [-34.5, -24.5]}, "400 °C": {"r²SCAN": -10.6, "r²SCAN+rVV10": -10.4, "PBEsol": -8.3, "HSE06": -11.5, "DD-PBE0": -11.3, "r²SCAN's_slowest_and_fastest_cells": [-13.3, -7.8]}}, "by_cell": {"cell 1": {"search": "8 paths that a learned potential proposed, 184 pulls and 10 bands met 193 sites and 38 converged saddles, in 9,274 force calls, of which the last 4,350 gained little or nothing.", "barrier_eV": {"r²SCAN": 2.78, "r²SCAN+rVV10": 2.74, "PBEsol": 2.55, "HSE06": 2.98, "DD-PBE0": 2.94}, "r²SCAN": {"lowest_site": {"film's_bonds_changed": {"broken": {"In–O": 10}, "made": {"In–O": 7}}, "neighbours_Å": "O 1.72, O 1.74, O 1.76, O 1.77", "guest's_Bader_charge_e": 2.44, "cell's_moment_μB": 0, "film's_strain_energy_eV": 6.61, "atoms_within_3.6_Å_of_the_guest_xyz": "O -1.55 0.11 0.73; O 0.58 -1.08 -1.23; O 0.74 1.44 -0.69; O 1.16 -0.36 1.29; O -1.26 -2.64 0.23; In 1.34 0.60 -2.59; In 1.96 -2.25 0.36; In -0.08 -1.29 2.84; In 2.06 1.73 1.60; In -3.24 -0.11 -0.51; O 0.36 2.83 1.63; In -0.74 -2.65 -1.84; In -1.73 1.87 2.15; In -0.06 3.35 -0.43; O -0.70 0.62 3.42; O -2.21 2.78 0.25"}, "highest_top": {"distance_from_the_lowest_site_Å": 6.5, "film's_bonds_changed_since_then": {"broken": {"In–O": 7}, "made": {"In–O": 10}}, "neighbours_Å": "O 1.74, O 1.78, O 1.79, O 1.92, In 2.60", "guest's_Bader_charge_e": 2.36, "cell's_moment_μB": 0, "film's_strain_energy_eV": 8.33, "atoms_within_3.6_Å_of_the_guest_xyz": "O 0.66 0.59 -1.50; O -1.50 0.57 0.76; O 1.50 -0.75 0.64; O -0.63 -1.76 -0.44; O 1.01 1.76 1.42; In -0.02 -1.92 1.74; O -1.79 0.14 -2.39; In 2.70 -0.22 -1.39; In -0.79 2.04 -2.12; O 0.19 -0.33 3.08; In -0.44 -1.47 -2.77; In -0.85 1.66 2.72; O 1.81 -1.91 -2.32; In -3.38 -0.30 -1.15"}, "hops": [{"top_eV": 2.49, "neighbours_at_the_top_Å": "O 1.72, O 1.74, O 1.79, O 1.80", "next_site_eV": 1.02, "neighbours_there_Å": "O 1.73, O 1.74, O 1.77, O 1.78", "guest_moves_Å": 1.4, "film's_largest_move_Å": 1.4, "lesser_sites_passed": 2}, {"top_eV": 2.35, "neighbours_at_the_top_Å": "O 1.75, O 1.83, O 1.88, O 1.88, O 2.34, O 2.43, In 2.56", "next_site_eV": 0.47, "neighbours_there_Å": "O 1.79, O 1.82, O 1.84, O 1.86, O 1.86", "guest_moves_Å": 3.5, "film's_largest_move_Å": 1.5, "lesser_sites_passed": 5}, {"top_eV": 1.87, "neighbours_at_the_top_Å": "O 1.75, O 1.79, O 1.79, O 1.93, O 2.18", "next_site_eV": 0.23, "neighbours_there_Å": "O 1.77, O 1.82, O 1.82, O 1.84, O 1.90", "guest_moves_Å": 2.8, "film's_largest_move_Å": 1.7, "lesser_sites_passed": 3}, {"top_eV": 2.36, "neighbours_at_the_top_Å": "O 1.81, O 1.83, O 1.86, O 1.94, O 2.02", "next_site_eV": 1.11, "neighbours_there_Å": "O 1.79, O 1.81, O 1.86, O 1.88, O 1.97", "guest_moves_Å": 2.6, "film's_largest_move_Å": 1.8, "lesser_sites_passed": 7}, {"top_eV": 2.78, "neighbours_at_the_top_Å": "O 1.74, O 1.78, O 1.79, O 1.92, In 2.60", "next_site_eV": 0.3, "neighbours_there_Å": "O 1.80, O 1.81, O 1.85, O 1.89, O 1.90", "guest_moves_Å": 3.8, "film's_largest_move_Å": 2.3, "lesser_sites_passed": 4}, {"top_eV": 2.73, "neighbours_at_the_top_Å": "O 1.71, O 1.71, O 1.72, O 2.44", "next_site_eV": 1.27, "neighbours_there_Å": "O 1.81, O 1.81, O 1.85, O 1.86, O 1.89", "guest_moves_Å": 1.7, "film's_largest_move_Å": 1.2}], "film's_bonds_changed_at_the_end": {"broken": {"In–O": 10}, "made": {"In–O": 13}}, "lasting_change_in_the_film_eV": 0.0}}, "cell 2": {"search": "11 paths that a learned potential proposed, 1185 pulls and 37 bands met 825 sites and 165 converged saddles, in 62,981 force calls, of which the last 555 gained little or nothing. It had gone on from a lower site that was found after it first ended.", "barrier_eV": {"r²SCAN": 3.52, "r²SCAN+rVV10": 3.5, "PBEsol": 3.15, "HSE06": 3.56, "DD-PBE0": 3.53}, "r²SCAN": {"lowest_site": {"film's_bonds_changed": {"broken": {"In–O": 23}, "made": {"In–O": 25}}, "neighbours_Å": "O 1.76, O 1.77, O 1.83, O 1.88, O 2.02", "guest's_Bader_charge_e": 2.51, "cell's_moment_μB": 0, "film's_strain_energy_eV": 6.51, "atoms_within_3.6_Å_of_the_guest_xyz": "O 0.07 -0.57 1.67; O 1.51 0.24 -0.90; O -1.75 0.37 -0.39; O -0.14 -1.74 -0.69; O 0.14 2.01 0.11; In -2.32 -1.63 -0.90; In 1.08 2.19 -1.82; In 1.31 0.17 3.19; O -0.59 1.69 -3.00; O 0.20 2.10 2.84; O 2.81 0.99 1.94; In 1.68 2.85 1.35; In -1.27 -1.94 2.73"}, "highest_top": {"distance_from_the_lowest_site_Å": 6.5, "film's_bonds_changed_since_then": {"broken": {"In–O": 23}, "made": {"In–O": 19}}, "neighbours_Å": "O 1.75, O 1.79, O 1.82, O 1.92, O 2.23", "guest's_Bader_charge_e": 2.41, "cell's_moment_μB": 0, "film's_strain_energy_eV": 7.97, "atoms_within_3.6_Å_of_the_guest_xyz": "O 0.00 -1.18 -1.28; O -0.42 -0.36 1.71; O 0.49 1.46 -0.97; O -1.86 0.44 -0.21; O 1.95 -0.60 0.90; O -0.85 2.67 0.80; In -1.88 1.25 1.91; In 1.30 0.60 2.73; In -1.68 -2.58 -0.51; In -1.60 2.30 -1.38; In 1.82 0.76 -2.43; O 2.06 2.13 1.55; In 1.12 3.39 0.23; In -1.10 -0.72 -3.35; O 2.92 -0.90 -1.90"}, "hops": [{"top_eV": 1.66, "neighbours_at_the_top_Å": "O 1.74, O 1.74, O 1.74, O 2.08, O 2.12", "next_site_eV": 0.45, "neighbours_there_Å": "O 1.72, O 1.75, O 1.75, O 1.78", "guest_moves_Å": 1.5, "film's_largest_move_Å": 1.3, "lesser_sites_passed": 2}, {"top_eV": 2.98, "neighbours_at_the_top_Å": "O 1.70, O 1.71, O 1.74, O 2.28, O 2.39", "next_site_eV": 1.75, "neighbours_there_Å": "O 1.75, O 1.76, O 1.82, O 1.90, O 2.11", "guest_moves_Å": 2.4, "film's_largest_move_Å": 1.8, "lesser_sites_passed": 4}, {"top_eV": 3.42, "neighbours_at_the_top_Å": "O 1.74, O 1.74, O 1.78, O 1.98, O 2.23", "next_site_eV": 2.77, "neighbours_there_Å": "O 1.73, O 1.74, O 1.76, O 1.79", "guest_moves_Å": 2.4, "film's_largest_move_Å": 1.5, "lesser_sites_passed": 4}, {"top_eV": 3.52, "neighbours_at_the_top_Å": "O 1.75, O 1.79, O 1.82, O 1.92, O 2.23", "next_site_eV": 1.74, "neighbours_there_Å": "O 1.78, O 1.82, O 1.84, O 1.87, O 1.93", "guest_moves_Å": 2.4, "film's_largest_move_Å": 2.3, "lesser_sites_passed": 13}, {"top_eV": 3.22, "neighbours_at_the_top_Å": "O 1.74, O 1.82, O 1.86, O 1.88, O 1.96", "next_site_eV": 0.7, "neighbours_there_Å": "O 1.74, O 1.75, O 1.76, O 1.78", "guest_moves_Å": 0.9, "film's_largest_move_Å": 1.5, "lesser_sites_passed": 1}, {"top_eV": 3.39, "neighbours_at_the_top_Å": "O 1.73, O 1.76, O 1.80, O 2.09, O 2.25", "next_site_eV": 2.55, "neighbours_there_Å": "O 1.75, O 1.76, O 1.76, O 1.77", "guest_moves_Å": 3.0, "film's_largest_move_Å": 1.6, "lesser_sites_passed": 3}], "film's_bonds_changed_at_the_end": {"broken": {"In–O": 30}, "made": {"In–O": 32}}, "lasting_change_in_the_film_eV": 0.03}}}, "doubts": ["Some of these results are doubtful; see the notes after them."], "notes_on_the_results": {"doubts": ["The search in cell 2 was still finding lower chains or sites near its end."]}, "run_times": ["further relaxations at one charge, in r²SCAN at the searches' cutoff, in our DFT code, 2 runs (106 atoms): 1,295 to 1,866 s each on 8 vCPUs (Intel Xeon).", "a stretch of the search for hops, in r²SCAN at the searches' cutoff, in our DFT code, 6 runs (106 atoms): 3,876 to 7,722 s each on 16 vCPUs (AMD EPYC, AMD EPYC 9755, Intel Xeon).", "searches for saddles and their ends with a learned potential, and not DFT, 6 runs (106 atoms): 727 to 967 s each on one shared H100.", "saddles from proposed paths, in r²SCAN at the searches' cutoff, in our DFT code, 2 runs (106 atoms): 3,871 to 8,441 s each on 8 vCPUs (AMD EPYC 9755, Intel Xeon).", "bands that could complete a lower chain, in r²SCAN at the searches' cutoff, in our DFT code, 4 runs (106 atoms): 34 to 57 s each on one H100.", "single points in r²SCAN, with the search for lower states, in our DFT code, 8 runs (105 to 106 atoms): 58 to 1,442 s each on 8 vCPUs (AMD EPYC 9755).", "single points in r²SCAN, then r²SCAN+rVV10, then PBEsol, with the search for lower states, in our DFT code, 6 runs (106 atoms): 125 to 187 s each on 8 vCPUs (AMD EPYC, AMD EPYC 9755).", "single points in HSE06, then DD-PBE0, with the search for lower states, in our DFT code, 6 runs (106 atoms): 26 to 32 s each on one H100.", "relaxations of the film with the guest taken out, in r²SCAN at the searches' cutoff, in our DFT code, 3 runs (105 atoms): 579 to 922 s each on 4 vCPUs (AMD EPYC 9755, Intel Xeon).", "a stretch of the search for hops, in r²SCAN at the searches' cutoff, in our DFT code, 5 runs (106 atoms): 363 to 2,110 s each on one H100.", "saddles from proposed paths, in r²SCAN at the searches' cutoff, in our DFT code (106 atoms): 164 s on one H100."]}